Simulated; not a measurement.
{"formula": "La3AuSiSe7", "space_group": "P6_3", "property": "large polarons", "method": {"name": "r²SCAN+rVV10, by Fröhlich's model and Feynman's solution of it, from the band masses, the Born charges and the vibrations at Γ, with the response to a field in r²SCAN", "program": "dft", "known_error": "In our tests on six simple semiconductors and halides, the electrons' coupling lay within 20% of the value that follows from measurements in five (listed by Devreese, arXiv:cond-mat/0004497) and was half of it in CuCl (whose measured phonon we took from memory), and holes, edges of d or f bands and compounds of Pb, Bi or Po weren't tested."}, "notes": ["Spin–orbit coupling is left out. Where an edge is made of the levels of Au or Se, other than s levels, it can change that carrier's mass severalfold, and the other values change with the mass.", "Masses are in electron masses, at the polar phonons' energy from each band edge, and α is the Fröhlich coupling. The model leaves out short-range forces, which can trap a carrier whatever its α.", "Here k is in the reciprocal vectors of the cell that is given.", "The remaining notes are on the crystal's structure and ground state.", "The gap in r²SCAN+rVV10 is typically 20 to 30% too narrow, by our tests."], "structure": {"cell": {"a": 10.784, "c": 6.115}, "sites": [["La", "6c", 0.1262, 0.3567, 0], ["Au", "2a", 0, 0, 0.4749], ["Si", "2b", "1/3", "2/3", 0.5894], ["Se", "2b", "1/3", "2/3", 0.2213], ["Se", "6c", 0.0935, 0.2671, 0.4873], ["Se", "6c", 0.1098, 0.5851, 0.7333]], "relaxed_in": "r²SCAN+rVV10", "starting_structure": "a guess, made by putting other elements into another crystal's structure, and relaxing or resizing it with learned potentials"}, "values": {"electron_frohlich_coupling": 1.34, "electron_polaron_binding_meV": 32, "electron_polaron_mass_m_e": 1.0, "hole_frohlich_coupling": 1.56, "hole_polaron_binding_meV": 37, "hole_polaron_mass_m_e": 1.3, "mean_longitudinal_polar_phonon_meV": 23}, "ground_state": {"method": "r²SCAN+rVV10", "program": "dft", "energy_above_hull_meV_per_atom": 0, "magnetic_order": "none"}, "notes_on_the_results": {"notes": ["ε∞ is 7.88 and ε₀ is 15.2, and 1/ε∞ − 1/ε₀, as a mean over directions, is 0.0611. The longitudinal polar modes that screen most lie between 15 and 49 meV. One mean stands for them only roughly.", "Electrons, at K: the conductivity mass is 0.79, and α uses ⟨√m⟩² = 0.79. Summed over the polar modes, α is 1.34, and with a mean phonon of 23 meV the length √(ħ/2mω) is 14.4 Å. The polaron is bound by 31.6 meV, and its mass is 1.0.", "Holes, at a point near k = (0, 0, 0.29): the conductivity mass is 0.92, and α uses ⟨√m⟩² = 1.0. Summed over the polar modes, α is 1.56, and with a mean phonon of 23 meV the length √(ħ/2mω) is 12.7 Å. The polaron is bound by 36.5 meV, and its mass is 1.3. With the band's anisotropy, the coupling is taken to add to the polaron's mass as α = 1.81 would in a round band. By direction and band, the masses run from about 0.65 to 3.1 or more, so one mass stands for them only roughly."]}, "run_times": {"this_property": ["r²SCAN+rVV10 finite-difference Γ-point phonons with their ground state (24 atoms, 45 k-points): 4.2 min on 16 vCPUs (AMD EPYC).", "r²SCAN DFPT permittivity and Born charges with their ground state (24 atoms, 45 k-points, further k-points of its own for the field's response): 35 s on 16 vCPUs (AMD EPYC).", "r²SCAN+rVV10 single point with band energies, 2 runs (24 atoms, 36 k-points): 33 s (bands at 64 k-points) and 38 s (bands at 71 k-points) on 16 vCPUs (AMD EPYC).", "r²SCAN+rVV10 single point with band energies, 2 runs (24 atoms, 36 k-points, bands at 1 k-point): 17 to 18 s each on 4 vCPUs (AMD EPYC).", "Together these used 98 vCPU-minutes."]}}